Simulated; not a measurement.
{"formula": "HoPO4", "space_group": "I4_1/amd", "property": "the elastic constants, and the bulk, shear and Young's moduli", "method": {"name": "small strains, starting from the crystal as relaxed in LDA", "program": "our DFT code", "run_in": "LDA", "as_run": ["Our DFT code strained the relaxed crystal, in LDA."], "in_general": "The cell is strained slightly along each independent direction, its atoms are relaxed, and the elastic constants are read from the stresses, in the ground state's own method and magnetic order. The moduli are Hill's means for a dense polycrystal at 0 K. They say how a perfect crystal gives at first, and nothing of when it yields or breaks. Our DFT code, VASP or ABINIT gives the forces and stresses, and our own scripts fit the constants to them. Outside our DFT code they also relax the atoms, and they correct VASP's stress for its cutoff.", "caveats": ["Our PAW files hold the 4f electrons of Ho in the core, as those of a trivalent ion, so its 4f moments and levels are left out unless a method treats that shell by name."]}, "notes": ["Our DFT code strained the relaxed crystal, in LDA."], "caution": "Some of these results are doubtful; see the notes after them.", "values": {"bulk_modulus_in_GPa": 173, "shear_modulus_in_GPa": 73, "Young's_modulus_in_GPa": 191}, "structure": {"origin_choice": 2, "cell": {"a": 6.776, "c": 5.93}, "sites": [["Ho", "4a", 0, 0.75, 0.125], ["P", "4b", 0, 0.25, 0.375], ["O", "16h", 0, 0.0731, 0.2128]], "relaxed_in": "LDA", "starting_structure": "a measured one from the Crystallography Open Database"}, "notes_on_the_results": {"notes": ["Elastic constants in GPa (atoms relaxed under strains of about 1%, x along a and y in the plane of a and b): C₁₁ = 328, C₁₂ = 40.0, C₁₃ = 111, C₃₃ = 405, C₄₄ = 81.4, C₆₆ = 20.0.", "A polycrystal, by Hill's mean: bulk modulus 173 GPa, shear modulus 72.7 GPa, Young's modulus 191 GPa, Poisson's ratio 0.32. The crystal is so anisotropic that the mean is only a rough guide, since Reuss's and Voigt's bounds put the shear modulus between 55.6 and 89.8 GPa."]}, "run_times": {"this_calculation": ["Our DFT code, LDA relaxation in a fixed cell for the elastic constants, 4 runs (12 atoms, 5×5×5 k-mesh): from 16 s (4 steps) to 42 s (7 steps) on 4 vCPUs (Intel Xeon), summing to 2.1 min."]}}